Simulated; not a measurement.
{"title": "Diffusion of Ru through RhSi, by Rh vacancies", "series": ["Guests in RhSi, on the Rh site", "Ru in silicides, on a metal's site"], "method": "Plane-wave PAW DFT in our DFT code, in a neutral periodic cell of the ideal crystal, of fixed size, at 0 K, with no zero-point energy or spin–orbit coupling. The learned potential PET-OMat-S 1.0 proposed starting structures, and gives none of the values. r²SCAN relaxed them with quicker settings: a 2×2×2 k-mesh, a smearing of 0.2 eV, coarser grids, larger cores for a host's late metals, and plane waves that fade out around 390 eV. r²SCAN's energies are single points at those structures, on a 6×6×5 mesh (interpolated from a coarser one) with that cutoff at 450 eV and a search for lower electronic and magnetic states, and are extrapolated from a smearing of 0.1 eV to none. PBEsol, RPBE and optB86b-vdW gave single points on the coarse mesh, with spin only where r²SCAN has moments and with those structures stretched to each one's own lattice, and take r²SCAN's correction for the mesh.", "search": "The potential found 16 forms and tried 73 paths between them. r²SCAN then made 15 relaxations, screened the saddles that could matter by single points, and made 9 climbing-image elastic bands, from bent starts. No saddle's vibrations were calculated. The search allows one vacancy, within 5.2 Å of the guest, and at most one host atom on a wrong site, so it leaves out clusters of vacancies. This is diffusion through the perfect lattice, while in a real film grain boundaries are often much faster.", "definitions": "The migration barrier is the highest saddle of the lowest path found on which the guest can travel without end, over the defect's lowest form. The pair has to travel as a whole, so the vacancy must also get round the guest, or leave it and come back. A binding energy is positive where the two attract. The activation energies are the highest saddle over the lone guest on its site, with and without the cost of making the vacancy, and hold at low temperature while few guests are paired. But where a vacancy costs less than the binding energy, most guests on these sites are paired in equilibrium, so the one with equilibrium vacancies counts from the pair, and equals the migration barrier. Clusters aren't allowed for. A guest that prefers another sort of site has to pay that difference too. A removed host atom goes to a reservoir at either of two limits. Each is where the host meets that pure element (face-centred cubic Rh; diamond-cubic Si) or, if that comes first, where the other element's vacancies cost nothing. Each method has its own limits, which are named as in r²SCAN. These are outer bounds, which ignore antisites, the host's other compounds and any that the guest would form. A relaxation volume is by how much the defect would swell the crystal at a fixed shape (which the bulk modulus also assumes), and directions are on the conventional cell's three axes.", "known_errors": "Against measurements, the main method's activation energies with equilibrium vacancies, taken at a pure element's chemical potential or midway between the two and not at these records' narrower limits, were 51% off on average (2.25 eV, and at worst 101% too high, for Mo in MoSi₂) for 10 cases in TiC, ZrC, NbC, NiAl, MoSi₂, TiSi₂, CoSi₂ and TiN, and 9 were too high. That misses our mark for the values. The other functionals erred alike. The cell's size and the search's limits explain a part. The rest, which wasn't tested, is probably that real samples are off stoichiometry, and diffuse by clusters of defects or along boundaries. So diffusion in a real film may be many decades faster. The barrier wasn't checked apart from the other terms. In tests, a final mesh 1.6 times as dense moved 9 barriers by 0.01 eV on average (0.4% of their size, and 0.03 eV at most), and 21 vacancies' formation energies by 0.03 eV on average (1.4% of their size, and 0.13 eV at most). Cells of twice the size moved 14 barriers by 0.09 eV on average (3.0% of their size, and 0.39 eV at most), and 12 vacancies' formation energies by 0.07 eV on average (2.3% of their size, and 0.29 eV at most). VASP in our DFT code's place moved 7 barriers by 0.01 eV on average (0.3% of their size, and 0.02 eV at most), and 4 vacancies' formation energies by 0.01 eV on average (0.3% of their size, and 0.02 eV at most). The search can miss a lower path or form. Of 53 routes that a test searched again, twice as hard and with other potentials, 4 ended with a saddle or a resting form over 0.1 eV lower, and 2 with one that much higher, by up to 23% of the barrier. Binding energies are less sure in proportion. The denser mesh moved 7 of them by 0.03 eV on average (9% of their size, and 0.06 eV at most), and the larger cells moved 10 by 0.04 eV (10%, and 0.14 eV at most).", "host": {"name": "RhSi", "structure": "MnP type", "space_group": "Pnma (62)", "r²SCAN lattice constants, Å": [5.545, 3.092, 6.376], "r²SCAN bulk modulus, GPa": 218, "supercell": "96 sites, at least 11.26 Å from their images", "formation energy, eV per atom": {"r²SCAN": -0.85, "PBEsol": -0.88, "RPBE": -0.79, "optB86b-vdW": -0.78}, "r²SCAN mean Bader charges, e": {"Rh": -0.81, "Si": 0.81}, "r²SCAN chemical potentials, in eV from the pure elements'": {"Rh-rich": {"Rh": 0.0, "Si": -1.69}, "Si-rich": {"Rh": -1.69, "Si": 0.0}}}, "values": {"migration barrier, eV": {"r²SCAN": 2.9, "PBEsol": 2.9, "RPBE": 2.63, "optB86b-vdW": 2.76}, "vacancy's formation energy, eV": {"against pure Rh": {"r²SCAN": 2.96, "PBEsol": 2.87, "RPBE": 2.72, "optB86b-vdW": 2.73}, "Rh-rich": {"r²SCAN": 2.96, "PBEsol": 2.87, "RPBE": 2.72, "optB86b-vdW": 2.73}, "Si-rich": {"r²SCAN": 1.27, "PBEsol": 1.1, "RPBE": 1.14, "optB86b-vdW": 1.16}}, "activation energy with equilibrium vacancies, eV": {"Rh-rich": {"r²SCAN": 5.75, "PBEsol": 5.72, "RPBE": 5.26, "optB86b-vdW": 5.41}, "Si-rich": {"r²SCAN": 4.06, "PBEsol": 3.95, "RPBE": 3.68, "optB86b-vdW": 3.84}}, "binding energy of the lowest pair, eV": {"r²SCAN": 0.11, "PBEsol": 0.05, "RPBE": 0.08, "optB86b-vdW": 0.08}, "activation energy at a fixed concentration of vacancies, eV": {"r²SCAN": 2.79, "PBEsol": 2.85, "RPBE": 2.54, "optB86b-vdW": 2.68}, "r²SCAN binding energy of a pair 4.2 Å apart, partly with the quicker settings, eV": 0.04, "the path's highest hop that moves the guest": {"in which": "the guest moves 3.24 Å", "its top over the lowest pair, eV": {"r²SCAN": 2.9, "PBEsol": 2.9, "RPBE": 2.63, "optB86b-vdW": 2.76}}, "directions": "That barrier is for travel along [0 1 0] or any equivalent. A vacancy that goes further than 5.2 Å from the guest wasn't tried, and might open more directions at that barrier.", "migration barrier within the (0 0 1) plane or any equivalent (an upper bound), eV": {"r²SCAN": 3.08, "PBEsol": 3.07, "RPBE": 2.76, "optB86b-vdW": 2.91}, "migration barrier in all three dimensions (an upper bound), eV": {"r²SCAN": 3.69, "PBEsol": 3.87, "RPBE": 3.4, "optB86b-vdW": 3.47}, "agreement": "r²SCAN, PBEsol, RPBE and optB86b-vdW put the migration barrier from 2.63 to 2.90 eV, a spread of 9% of r²SCAN's value."}, "rates": {"about": "Each is log₁₀ of a rate in s⁻¹, as ν exp(−E/kT) with that functional's energy. ν is 3.5 THz, the frequency in a sine-shaped well of the limiting hop's r²SCAN height, length and mass. That leaves out the entropy and the number of equivalent hops, which can add two or more decades, and an error of 0.1 eV is 0.75 decades at 400 °C.", "one pair's passages over the highest saddle": {"100 °C": {"r²SCAN": -26.6, "PBEsol": -26.6, "RPBE": -22.9, "optB86b-vdW": -24.7}, "400 °C": {"r²SCAN": -9.2, "PBEsol": -9.2, "RPBE": -7.1, "optB86b-vdW": -8.1}, "800 °C": {"r²SCAN": -1.1, "PBEsol": -1.1, "RPBE": 0.2, "optB86b-vdW": -0.4}}}, "the lowest form, in r²SCAN": {"form": "The guest is on a site of Rh, 0.09 Å from its centre. Empty site: Rh (2.8 Å from the guest).", "guest's nearest atoms' distances, Å": {"Si": [2.4, 2.4, 2.42, 2.44, 2.44, 2.45], "Rh": [2.92, 3.0, 3.0, 3.05, 3.05]}, "guest's Bader charge, e": -0.8, "guest's Bader volume, Å³": 17.3, "guest's moment, μB": 0.0, "relaxation volume, Å³": -3.9, "atoms around the guest (x y z from it, Å)": "Si 1.66 -1.50 -0.84; Si 1.66 1.50 -0.84; Si 0.98 0.00 2.22; Si -1.10 -1.51 1.57; Si -1.10 1.51 1.57; Si -1.83 0.00 -1.63; Rh -2.85 0.00 0.63; Rh -0.09 -1.56 -2.56; Rh -0.09 1.56 -2.56; Rh -0.08 -3.05 0.03; Rh -0.08 3.05 0.03"}, "the highest saddle, in r²SCAN": {"on a hop in which": "the guest moves 3.24 Å", "guest's nearest atoms' distances, Å": {"Si": [2.18, 2.29, 2.63, 2.63], "Rh": [2.82]}, "guest's Bader charge, e": -0.75, "guest's Bader volume, Å³": 18.5, "guest's moment, μB": 0.0, "relaxation volume, Å³": 0.3, "atoms around the guest (x y z from it, Å)": "Si -1.29 0.00 1.76; Si 1.87 0.00 -1.33; Si 0.93 -1.38 2.03; Si 0.93 1.39 2.03; Rh -0.04 0.00 -2.82; Si -1.66 -1.48 -1.75; Si -1.66 1.48 -1.75; Rh 2.61 -1.50 0.35; Rh 2.61 1.50 0.35; Rh -2.71 1.50 0.46; Rh -2.71 -1.50 0.46"}, "path": {"about": "Energies here are r²SCAN's with the quicker settings, over form A, which is the lowest with the final ones. These hops can be repeated without end, and each round advances the guest by 3.09 Å along [0 1 0] on average.", "forms": {"A": {"energy, eV": 0.0, "form": "The guest is on a site of Rh, 0.09 Å from its centre. Empty site: Rh (2.8 Å from the guest)."}, "B": {"energy, eV": 0.08, "form": "The guest is on a site of Rh, 0.02 Å from its centre. Empty site: Rh (4.2 Å from the guest)."}, "C": {"energy, eV": 0.22, "form": "The guest is on a site of Rh, 0.08 Å from its centre. Empty site: Rh (3.2 Å from the guest)."}}, "hops": [{"from": "A", "to": "B", "in which": "an atom of Rh moves 3.16 Å", "top, eV": 2.83}, {"from": "B", "to": "C", "in which": "an atom of Rh moves 2.72 Å", "top, eV": 2.8}, {"from": "C", "to": "C", "in which": "the guest moves 3.24 Å", "top, eV": 2.94}, {"from": "C", "to": "B", "in which": "an atom of Rh moves 2.72 Å", "top, eV": 2.8}, {"from": "B", "to": "A", "in which": "an atom of Rh moves 3.16 Å", "top, eV": 2.83}]}, "run_times": ["r²SCAN relaxation of the perfect supercell, in our DFT code (96 atoms): 36 s on 16 vCPUs (AMD EPYC).", "r²SCAN single points at the full cutoff, on the fine mesh with a search for lower electronic states, and on the coarse mesh, in our DFT code, 13 runs (95 to 96 atoms): 29 to 86 s each on one H100.", "single points in PBEsol, RPBE, optB86b-vdW, in our DFT code, 4 runs (95 to 96 atoms): 8 to 56 s each on one H100.", "relaxations of a reference crystal or molecule in each functional, in our DFT code, 8 runs (1 to 8 atoms): 6 to 69 s each on 8 vCPUs (AMD EPYC).", "a search for forms and paths with the learned potential PET-OMat-S 1.0, which only proposes structures (95 atoms): 785 s on 8 vCPUs (AMD EPYC).", "a stretch of the search for the lowest path, which is many r²SCAN relaxations and elastic bands, in our DFT code (95 atoms): 140 s on one H100.", "a search for single sites' forms with the learned potential PET-OMat-S 1.0, which only proposes structures, 2 runs (95 to 96 atoms): 39 to 259 s each on 4 vCPUs (AMD EPYC, Intel Xeon).", "r²SCAN relaxations of one site, in our DFT code, 2 runs (95 to 96 atoms): 76 to 94 s each on 8 vCPUs (AMD EPYC, AMD EPYC 9755)."]}